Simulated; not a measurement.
{"formula": "Ag2CuPS4", "space_group": "I-4", "property": "band gap", "method": {"name": "HSE06, without phonons or spin–orbit coupling, but for the values that name the coupling", "program": "dft", "known_error": "In our tests on 80 compounds of Cu or Ag, HSE06 missed the measured gap by 0.35 eV on average, and was usually too narrow."}, "notes": ["HSE06's band edges were sought on its k-mesh, at points where the ground state's bands lie at or near their edges, and where its own levels pointed to a narrower gap. So a place that symmetry doesn't fix is usually taken from those bands, and is only rough.", "Coordinates of k are in the reciprocal axes of the conventional cell."], "structure": {"cell": {"a": 5.645, "c": 10.004}, "sites": [["Ag", "2a", 0, 0, 0], ["Ag", "2c", 0, 0.5, 0.25], ["Cu", "2b", 0, 0, 0.5], ["P", "2d", 0, 0.5, 0.75], ["S", "8g", 0.1926, 0.2699, 0.6308]], "relaxed_in": "r²SCAN", "starting_structure": "a calculated one from the Alexandria database"}, "values": {"band_gap_eV": 2.34, "gap_type": "indirect", "valence_top_at": "near k = (0.6, 0.01, 0)", "conduction_bottom_at": "Γ", "least_direct_gap_eV": 2.48, "least_direct_gap_at": "Γ", "band_gap_with_spin_orbit_eV": 2.31}, "ground_state": {"method": "r²SCAN", "program": "dft", "energy_above_hull_meV_per_atom": 6, "band_gap_eV": 1.51, "magnetic_order": "none"}, "notes_on_the_results": {"notes": ["The gap with spin–orbit coupling is HSE06's, less the 0.03 eV that the coupling takes from the gap in r²SCAN on this structure."]}, "run_times": {"this_property": ["HSE06 single point with band energies (8 atoms, 4×4×4 k-mesh, bands at 1 k-point): 29 s on 16 vCPUs (Intel Xeon).", "r²SCAN+SOC single point with band energies (8 atoms, 4×4×4 k-mesh, with a search for the band edges): 53 s on 16 vCPUs (AMD EPYC).", "Together these used 22 vCPU-minutes.", "Of these, the runs added for a study of the band edges with spin–orbit coupling used 14 vCPU-minutes."]}}